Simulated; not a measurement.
{"formula": "La2Rh4AgSb3", "space_group": "P-4m2", "property": "Bader charges", "method": {"name": "r²SCAN, with Bader's analysis of the density", "program": "our DFT code", "known_error": "In our tests on over 100 crystals, our DFT code's and VASP's mean charges of an element differed by 0.01 e in the median, and by about 0.3 e at most, in perchlorates, where our DFT code's match a calculation with all the electrons."}, "notes": ["Sites are numbered by element in the order of the structure's list, and are given only where an element's atoms differ by 0.05 e or more.", "A Bader charge is not an oxidation state: in a salt it's usually smaller, and in an alloy it also counts how the atoms share the space.", "Our own script averages the atoms' charges, and gives any maximum of the density on a bond between two like atoms of a non-metal or metalloid to those atoms.", "Electrons between the atoms, as in an electride, count as an atom's unless the density has a maximum there.", "The values leave out spin–orbit coupling."], "structure": {"cell": {"a": 4.395, "c": 11.006}, "sites": [["La", "2g", 0, 0.5, 0.2596], ["Rh", "1a", 0, 0, 0], ["Rh", "1b", 0.5, 0.5, 0], ["Rh", "2g", 0, 0.5, 0.6382], ["Ag", "1c", 0.5, 0.5, 0.5], ["Sb", "1d", 0, 0, 0.5], ["Sb", "2g", 0, 0.5, 0.8684]], "relaxed_in": "r²SCAN", "starting_structure": "a calculated one from the Alexandria database"}, "values": {"mean_charges_e": {"La": 1.61, "Rh": -0.75, "Ag": -0.17, "Sb": -0.01}, "charges_of_unlike_sites_e": {"Rh1": -0.61, "Rh2": -0.62, "Rh3": -0.9, "Sb1": -0.11, "Sb2": 0.04}, "mean_basin_volumes_Å3": {"La": 22.0, "Rh": 20.9, "Ag": 18.3, "Sb": 22.2}}, "ground_state": {"method": "r²SCAN", "program": "our DFT code", "energy_above_hull_meV_per_atom": 0, "magnetic_order": "none"}, "run_times": {"this_property": ["Our DFT code, r²SCAN single point with Bader charges (10 atoms, 384 k-points): 48 s on 4 vCPUs (AMD EPYC)."]}}